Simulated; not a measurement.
{"formula": "AuRhCl4", "space_group": "C2/c", "property": "Mössbauer parameters", "of": {"nucleus": "197Au"}, "method": {"name": "r²SCAN+rVV10", "program": "dft", "known_error": "Those of linear gold(I) were 11 to 38% too small, and those of square-planar gold(III) up to 1.9 mm/s off, most of all where the measured one is near zero."}, "notes": ["Spin–orbit coupling is left out, which can move the gradients at and beside Au. In our tests it moved some heavy elements' by next to nothing, and Bi's in Bi₂Se₃ by over half.", "The remaining notes are on the crystal's structure and ground state.", "In our tests on compounds of Rh, Ir, Pd, Pt or Au with oxygen or a halogen, the gap in r²SCAN+rVV10 was typically 30 to 50% narrower than HSE06's, which may itself be too wide."], "structure": {"cell": {"a": 6.615, "b": 16.237, "c": 5.986, "beta": 89.98}, "sites": [["Au", "4e", 0, 0.1559, 0.25], ["Rh", "4e", 0, 0.5526, 0.25], ["Cl", "8f", 0.2006, 0.4517, 0.0728], ["Cl", "8f", 0.1927, 0.3434, 0.5821]], "relaxed_in": "r²SCAN+rVV10", "starting_structure": "a calculated one from the Alexandria database"}, "values": {"sites": {"Au": {"isomer_shift_mm_per_s": null, "quadrupole_splitting_mm_per_s": -4.05, "Vzz_1e21_V_per_m2": -38.2, "asymmetry": 0.06, "Vzz_axis": "towards a neighbouring Cl"}}}, "ground_state": {"method": "r²SCAN+rVV10", "program": "dft", "energy_above_hull_meV_per_atom": 70, "magnetic_order": "none"}, "notes_on_the_results": {"notes": ["The parameters are for atoms at rest. Velocities are for the γ ray of 77.3 keV. The splitting has the sign of eQVzz, for the ground level's tabulated quadrupole moment Q of +547 mb (Stone, IAEA, INDC(NDS)-0833, 2021).", "At Au the isomer shift comes out as +0.53 mm/s.", "By Löwdin's projections in the DFT code, Au's d orbitals hold 9.67 electrons, and dxy + dx²−y² − (dxz + dyz)/2 − dz² is +0.28, with z along the axis of Vzz. These counts move charge from anions to cations, so they compare only between sites with like neighbours, and to about 0.03 electron. A positive imbalance makes Vzz more positive, but uneven p orbitals, which aren't counted, often outweigh it.", "The isomer shift is against a source in Pt, from the density at the nucleus by a straight line that is fitted to the measured shifts of 12 sites. It misses those by nearly a fifth of their range, so the shift isn't given as a value."]}, "run_times": {"this_property": ["r²SCAN+rVV10 single point with electric field gradients (12 atoms, 135 k-points): 19 s on 4 vCPUs (Intel Xeon).", "r²SCAN+rVV10 single point (12 atoms, 135 k-points): 11 s on 16 vCPUs (Intel Xeon).", "Together these used 4.2 vCPU-minutes."]}}